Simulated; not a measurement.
{"formula": "DyMo6S8", "space_group": "R-3", "property": "surface energy and work function", "of": {"face": "(0 1 -1 2)", "termination": "S, with half a plane of S at 0.09 Å and Mo at 0.78 Å beneath it as cut"}, "method": {"name": "r²SCAN on a slab", "program": "our DFT code", "known_error": "In our r²SCAN tests, work functions were 0.2 eV too low on average and up to 0.7 (37 faces of 16 crystals), and five elements' mean surface energies within 21% of measurement; compounds' are untested."}, "notes": ["The surface stress is rough: in our test on one face of a metal, it went from 0.8 to 1.9 N/m with the mesh and the thickness.", "The cut isn't flat, but goes round some atoms.", "The cut breaks 6.8 Dy–S (2.70 to 2.99 Å), 6.8 Mo–S (2.59 Å) and 3.4 Mo–Mo (3.21 Å) bonds per nm², for the two new faces together.", "The slab is bare and stoichiometric. A learned potential (PET-OMat) chose its cut and starting positions, from which r²SCAN relaxed it. A reconstruction may have been missed, and no other thickness was tried.", "The remaining notes are on the crystal's structure and ground state.", "Dy is calculated as trivalent, with its 4f electrons held in the core, so their moment and levels are left out. Its PAW file is pslibrary's, regenerated with an added f projector that was set by agreement with VASP."], "values": {"surface_energy_J_per_m2": 0.74, "work_function_eV": 5.16, "tensile_surface_stress_averaged_over_directions_N_per_m": 1.0, "outer_atoms_move_out_from_slab_middle_A": {"S": 0.12}}, "structure": {"cell": {"a": 9.125, "c": 11.322}, "sites": [["Dy", "3a", 0, 0, 0], ["Mo", "18f", 0.0179, 0.1757, 0.4024], ["S", "6c", 0, 0, 0.2383], ["S", "18f", 0.0022, 0.6221, 0.7489]], "relaxed_in": "r²SCAN", "starting_structure": "a calculated one from the Materials Project", "slab": {"atoms": 45, "thickness_A": 13.8, "surface_cell": {"a": 6.48, "b": 9.12, "gamma": 90.0}}}, "ground_state": {"method": "r²SCAN", "program": "our DFT code", "energy_above_hull_meV_per_atom": 0, "magnetic_order_without_4f_moments": "none"}, "notes_on_the_results": {"notes": ["The remaining notes are on the crystal's structure and ground state.", "The ground state's Fermi level lies about 0.2 eV below a gap of about 1.1 eV, with 1 hole between them for every 15 atoms."]}, "run_times": {"this_property": ["The learned potential PET-OMat, first guess at the structure, which DFT may not use (15 atoms): 7 s on 4 vCPUs (Intel Xeon).", "The learned potential PET-OMat, screening and relaxations of candidate slabs, 3 runs (at most 112 atoms): from 79 s (1 face) to 5.8 min (15 faces) on 16 vCPUs, summing to 9.1 min.", "Our DFT code, r²SCAN relaxation in a fixed cell, 3 runs (cell with vacuum): from 78 s (45 atoms, 24 k-points, 6 steps) to 2.3 min (60 atoms, 18 k-points, 7 steps) on 16 vCPUs (Intel Xeon), summing to 5.3 min.", "Our DFT code, r²SCAN single point, 6 runs: from 31 s (15 atoms, 810 k-points) to 2.6 min (60 atoms, 45 k-points, cell with vacuum) on 16 vCPUs, summing to 8.0 min.", "Together these used 6.0 vCPU-hours.", "These runs were for 3 cuts of its faces together."]}}